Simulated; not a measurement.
{"formula": "Sc4C7", "space_group": "P2_1/c", "property": "relaxed structure and formation energy", "method": {"name": "r²SCAN", "program": "dft", "known_error": "On alloys and other crystals with few anions or none in our tests, it missed measured formation enthalpies by 0.05 eV per atom and volumes by 1.5% on average. Its competing phases and elements may have used any of our builds. Put on one zero, their energies agreed within 0.13 meV per atom in nine of ten, but about one magnetic run in fifty ended in another state."}, "notes": ["A learned potential took the relaxation's first steps, and DFT finished it. No distortion of lower symmetry was looked for, except any that an order of spins or orbitals brings, so the crystal may be unstable against one.", "The hull is built from a list of measured and predicted phases of these elements, in the same method. Most of those were relaxed by a learned potential and then loosely by DFT, which in a few left the potential's cell as it was.", "In our tests the cohesive energies of 22 transition metals missed by 0.4 eV per atom on average, and a compound carries its elements' errors in proportion.", "The states at the Fermi level are averaged over about 0.1 eV.", "A label such as Sc1 counts that element's sites, in the structure's order.", "The formation energy is relative to hcp Sc (ferromagnetic in r²SCAN, unlike the real metal; the moments lower that metal by about 40 meV per Sc atom) and graphite."], "values": {"formation_energy_eV_per_atom": -0.437, "energy_above_hull_meV_per_atom": 33, "cohesive_energy_eV_per_atom": 6.75, "band_gap_eV": 0.0, "states_at_fermi_level_per_eV_per_atom": 0.03, "unenhanced_sommerfeld_coefficient_mJ_per_K2_per_mol_of_atoms": 0.07, "density_g_per_cm3": 3.36, "volume_Å3_per_atom": 11.85, "magnetic_order": "none", "dimensions_of_bonding": 3, "is_polar": false, "nearest_neighbours_Å": {"C–C": 1.31, "Sc–C": 2.23}, "neighbours": {"Sc1": "9 C at 2.23 to 2.71 Å and 7 Sc at 3.24 to 3.61 Å [1 more C at 3.18 Å]", "Sc2": "6 C at 2.31 to 2.51 Å and 10 Sc at 3.24 to 3.61 Å [ScC₆ octahedron, angles 85 to 95°; 1 more C at 2.88 Å]", "C1": "6 Sc (2 at 2.23, 2 at 2.36 and 2 at 2.41 Å)", "C2": "1 C at 1.33 Å and 5 Sc at 2.31 to 2.53 Å", "C3": "2 C at 1.31 and 1.33 Å (167° apart) and 3 Sc (1 at 2.31, 1 at 2.53 and 1 at 2.71 Å)", "C4": "1 C at 1.31 Å and 4 Sc at 2.28 to 2.52 Å"}, "lowest_mixture_of_other_formulas": [{"formula": "Sc3C4", "space_group": "P4/mnc", "share_of_atoms": 0.849, "formation_energy_eV_per_atom": -0.554, "structure_is_from": "the Materials Project"}, {"formula": "C", "share_of_atoms": 0.151}], "energy_above_that_mixture_meV_per_atom": 33}, "structure": {"cell": {"a": 3.435, "b": 13.122, "c": 6.017, "beta": 106.07}, "sites": [["Sc", "4e", 0.0676, 0.1548, 0.1598], ["Sc", "4e", 0.3634, 0.0528, 0.7395], ["C", "2a", 0, 0, 0], ["C", "4e", 0.2732, 0.6027, 0.0528], ["C", "4e", 0.3722, 0.7, 0.0428], ["C", "4e", 0.4652, 0.2093, 0.9237]], "relaxed_in": "r²SCAN", "before_relaxation": {"source": "a guess, made by putting other elements into another crystal's structure, and relaxing or resizing it with learned potentials", "space_group": "P2_1/c", "cell": {"a": 3.443, "b": 13.161, "c": 6.018, "beta": 105.43}, "sites": [["Sc", "4e", 0.063, 0.1561, 0.1607], ["Sc", "4e", 0.3648, 0.0531, 0.7408], ["C", "2a", 0, 0, 0], ["C", "4e", 0.2666, 0.6031, 0.0486], ["C", "4e", 0.3743, 0.6997, 0.0437], ["C", "4e", 0.4645, 0.2096, 0.9229]]}}, "notes_on_the_results": {"notes": ["Through its 9 C, Sc1 shares faces with 2 Sc, edges with 9 Sc, and corners with 4 Sc. Through its 6 C, Sc2 shares edges with 10 Sc, and corners with 5 Sc (Sc–C–Sc 110 to 180°).", "The relaxed crystal is itself among the listed phases, one built by analogy with a form of Lu₄C₇.", "No lower state came from starting with parallel spins.", "It has no gap, as the valence and conduction bands overlap, by at least 0.51 eV."]}, "run_times": {"relaxation_and_ground_state": ["The learned potential PET-MAD, first guess at the structure, which DFT may not use (22 atoms): 10 s on 4 vCPUs (Intel Xeon).", "r²SCAN single point (22 atoms, 36 k-points, spin-polarised): 22 s on 4 vCPUs (AMD EPYC).", "r²SCAN single point, 4 runs (22 atoms): from 8 s (120 k-points, light settings) to 17 s (120 k-points, spin-polarised, light settings) on 16 vCPUs (AMD EPYC), summing to 52 s.", "r²SCAN relaxation (22 atoms, 160 k-points, 7 steps): 20 s on 16 vCPUs (AMD EPYC).", "r²SCAN single point with band energies, 2 runs (22 atoms, 180 k-points): 12 s (bands at 20 k-points) and 20 s (bands at 308 k-points) on 16 vCPUs (AMD EPYC).", "Together these used 30 vCPU-minutes."]}}